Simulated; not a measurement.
{"formula": "CaLa4Zn", "space_group": "P4/mmm", "property": "a calculation that gave no result", "of": {"calculation": "magnetocrystalline anisotropy", "settings": {"functional": "r2SCAN", "self-consistent": false}}, "method": {"name": "magnetocrystalline anisotropy, for the crystal as relaxed in r²SCAN", "program": "dft"}, "notes": ["The remaining notes are on the crystal's structure and ground state.", "r²SCAN can give a metal moments that are too large, or that the real one lacks, and can choose the wrong order."], "caution": "The crystal's structure or ground state is in some doubt; see the notes after the results.", "structure": {"cell": {"a": 3.807, "c": 14.657}, "sites": [["Ca", "1a", 0, 0, 0], ["La", "2g", 0, 0, 0.3759], ["La", "2h", 0.5, 0.5, 0.1982], ["Zn", "1d", 0.5, 0.5, 0.5]], "relaxed_in": "r²SCAN", "starting_structure": "a calculated one from the Alexandria database"}, "ground_state": {"method": "r²SCAN", "program": "dft", "energy_above_hull_meV_per_atom": 29, "magnetic_order": "antiferromagnetic"}, "notes_on_the_results": {"notes": ["The anisotropy is not settled, since the spins' response to spin–orbit coupling could not be solved.", "The remaining notes are on the crystal's structure and ground state.", "In its magnetic order, a distortion strains the crystal by up to 0.4%, which is averaged out in the structure that is given."]}, "run_times": {"this_calculation": ["r²SCAN single point with force-theorem magnetic anisotropy, stopped by an error (12 atoms, 120 k-points, spin-polarised): 2.9 min on 16 vCPUs (AMD EPYC)."]}}